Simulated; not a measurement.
{"formula": "Ca3SiO5", "space_group": "R3m", "property": "elastic stiffness", "method": {"name": "r²SCAN, from the stresses under small strains with the atoms relaxed, at 0 K", "program": "dft", "known_error": "In our tests of r²SCAN on semiconductors and insulators without moments, the bulk modulus was typically 6% from the measured one (167 crystals), and the shear modulus 4%, mostly too high (57)."}, "notes": ["The remaining notes are on the crystal's structure and ground state.", "A crystal with this formula and space group has been made, but this one began from another, predicted structure, and needn't have the same arrangement of atoms.", "The gap in r²SCAN is typically 20 to 30% too narrow, by our tests."], "caution": "Some of these results are doubtful; see the notes after them.", "values": {"bulk_modulus_GPa": null, "shear_modulus_GPa": null, "young_modulus_GPa": null, "poisson_ratio": null, "elastically_stable": null, "elastic_constants_GPa": null, "density_g_per_cm3": 3.05}, "measured": ["Measured: density 3.22 g/cm³ (rhombohedral).", "Measured: density 3.224 g/cm³ (hexagonal)."], "structure": {"cell": {"a": 7.098, "c": 25.669}, "sites": [["Ca", "9b", 0.1509, 0.8491, 0], ["Ca", "9b", 0.1728, 0.8272, 0.7697], ["Ca", "9b", 0.1739, 0.8261, 0.5475], ["Si", "3a", 0, 0, 0.2243], ["Si", "3a", 0, 0, 0.44], ["Si", "3a", 0, 0, 0.6598], ["O", "3a", 0, 0, 0.0568], ["O", "3a", 0, 0, 0.2891], ["O", "3a", 0, 0, 0.5028], ["O", "3a", 0, 0, 0.5968], ["O", "3a", 0, 0, 0.8099], ["O", "3a", 0, 0, 0.938], ["O", "9b", 0.1249, 0.8751, 0.6805], ["O", "9b", 0.2081, 0.7919, 0.0865], ["O", "9b", 0.2084, 0.7916, 0.8685]], "relaxed_in": "r²SCAN", "starting_structure": "a calculated one from the Materials Project"}, "ground_state": {"method": "r²SCAN", "program": "dft", "energy_above_hull_meV_per_atom": 64, "magnetic_order": "none"}, "notes_on_the_results": {"notes": ["A strain of about 1% moves atoms by up to 1.05 Å, and that cell ends about 10 meV per atom below the relaxed crystal. So the crystal is unstable, or only a small barrier keeps it from a lower structure, and there are no reliable elastic constants. Atoms of the site O4, counting that element's sites in the structure's order, move furthest, one of them roughly along [120], under the strain ε₃ = +1%, ε₄ = −1.5% (x along a and y in the plane of a and b).", "A linear fit to the stresses all the same gives, in GPa, C₁₁ = 117, C₁₂ = −55.2, C₁₃ = 16.4, C₃₃ = 186, C₄₄ = 8.8, C₁₄ = −9.1 (atoms relaxed under strains of about 1%, x along a and y in the plane of a and b). Hill's mean of those gives a bulk modulus of 35.7 GPa and a shear modulus of 33.3 GPa. These numbers may be far off, and don't count as results.", "That fit includes the lower structure's stress, so its numbers aren't this crystal's.", "The remaining notes are on the crystal's structure and ground state.", "Another structure of this formula, one from the Materials Project in space group P-1, lies 49 meV per atom below the crystal."]}, "run_times": {"this_property": ["r²SCAN relaxation in a fixed cell for the elastic constants, 4 runs (27 atoms, 4×4×4 k-mesh): from 50 s (8 steps) to 80 s (11 steps) on 16 vCPUs (AMD EPYC), summing to 4.4 min."]}}